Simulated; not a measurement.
{"formula": "Sr2YNpO6", "space_group": "P2_1/c", "property": "effective masses", "method": {"name": "r²SCAN without spin–orbit coupling or phonons, as the bare bands' conductivity masses, averaged over each edge's carriers at 300 K", "program": "The DFT code and BoltzTraP2 26.3.1"}, "notes": ["A carrier's mass is the harmonic mean over directions.", "The distance to the next band is the least at one k-point, among the states within 0.1 eV of the edge.", "The moments are held in their order, which a real crystal may have lost at 300 K. Another order, even of nearly the same energy, can halve or double a heavy mass.", "Values are capped at 50 mₑ. A heavier mass is only rough, and the interpolation's noise can make it far too light.", "In reality an actinide's 5f bands are much changed by spin–orbit coupling and by correlation, which are left out, so the figures for any edge that is made of them are only a rough guide.", "The remaining notes are on the crystal's structure and ground state.", "A partly filled 5f shell has several states in r²SCAN, and a calculation can end in one that is up to 0.1 eV per atom above the lowest, with another gap and another ranking of the magnetic orders.", "The ground state's moments on neptunium are the spins alone, without the orbital moments that spin–orbit coupling brings. The real moments on neptunium, and their order, may be quite different, or they may vanish.", "r²SCAN puts the filled 5f levels of neptunium too high and the empty ones too low, so the real gap may be much wider than r²SCAN's, as it was by 1.5 to 2 eV in our tests of three dioxides.", "With spin–orbit coupling a gap in r²SCAN is usually too narrow, so it needn't be nearer the real one than the gap without.", "r²SCAN can choose the wrong magnetic order, or give one to a crystal that really has none."], "caution": "Some of these results are doubtful; see the notes after them.", "structure": {"cell": {"a": 5.95, "b": 6.056, "c": 10.318, "beta": 124.94}, "sites": [["Sr", "4e", 0.2592, 0.044, 0.7493], ["Y", "2a", 0, 0, 0], ["Np", "2d", 0.5, 0, 0.5], ["O", "4e", 0.1572, 0.0371, 0.2567], ["O", "4e", 0.258, 0.6954, 0.0486], ["O", "4e", 0.3571, 0.2114, 0.0544]], "relaxed_in": "r²SCAN", "starting_structure": "a calculated one from the Alexandria database"}, "values": {"electron_mass_mₑ": 36, "electron_masses_by_direction_mₑ": {"along b": 24, "at 2° from c": 27, "at 2° from the normal to the bc plane": "over 50"}, "electron_density_of_states_mass_mₑ": 14, "effective_density_of_conduction_states_at_300_K_per_cm3": 1.3e+21, "distance_to_the_next_conduction_band_of_its_spin_eV": 0.0, "hole_mass_mₑ": 11, "hole_masses_by_direction_mₑ": {"along c": 6.8, "along b": 8.4, "normal to the bc plane": "over 50"}, "hole_density_of_states_mass_mₑ": 8.1, "effective_density_of_valence_states_at_300_K_per_cm3": 5.8e+20, "distance_to_the_next_valence_band_of_its_spin_eV": 0.0}, "ground_state": {"method": "r²SCAN", "program": "dft", "energy_above_hull_meV_per_atom": 0, "magnetic_order": "antiferromagnetic", "kind_of_order_is_decided_in_this_method": false}, "notes_on_the_results": {"notes": ["Electrons: 23.9 mₑ along b, 26.7 at 2° from c and 250 at 2° from the normal to the bc plane, with a harmonic mean of 36.0. Their density-of-states mass, with all bands and valleys, is 13.7 mₑ. At the edge's own wavevector, the next band of its spin lies 0.06 eV higher. Among the states within 0.1 eV of the edge, that vertical distance falls to zero.", "Holes: 6.76 mₑ along c, 8.40 along b and over 1200 normal to the bc plane, with a harmonic mean of 11.2. Their density-of-states mass, with all bands and valleys, is 8.09 mₑ. At the edge's own wavevector, the next band of its spin lies 0.13 eV lower. Among the states within 0.1 eV of the edge, that vertical distance falls to zero.", "The gap of these bands, 1.10 eV, is well under HSE06's, 3.12, so their edges may be other states than the real ones, or have other shapes.", "The magnetic cell is twice as large as the crystal's primitive cell. That folds the bands, so the next band can be the same one, brought from another wavevector.", "The remaining notes are on the crystal's structure and ground state.", "The magnetic order is undecided, since the lowest states are too close to rank with confidence.", "The gap depends on the order: in r²SCAN and on the same k-points, another state, with a net moment of 2.0 μB per formula unit, has a gap that is 0.10 eV narrower.", "The ground state's band edges weren't searched for again with spin–orbit coupling, so its gap with that may be too wide."], "on_the_method": {"known_error": "We have no test on magnets or on bands as narrow as its electrons' and holes', whose masses depend strongly on the functional, and whose real carriers often hop as small polarons."}}, "run_times": {"this_property": ["r²SCAN single point with band energies, 5 runs (40 atoms, 72 k-points, spin-polarised): from 48 s (bands at 5 k-points) to 12 min (bands at 320 k-points) on 16 vCPUs, summing to 27 min.", "BoltzTraP2, band interpolation and Boltzmann transport (40 atoms, 20 bands, 122 irreducible k-points): 5 s on 4 vCPUs (AMD EPYC).", "Together these used 7.3 vCPU-hours."]}}